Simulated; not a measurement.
{"kind": "a ferroelectric domain wall's energy and its barrier to moving", "material": "MgS", "phase": "wurtzite (P6₃mc), whose non-polar parent has flat hexagonal layers. That phase is assumed, and needn't be the stable one, nor switch in practice", "condition": "a bulk crystal strained across its polar axis, by −3% in both directions, with c relaxed, as in a film", "wall": "180° wall on (10-10), the zigzag inversion boundary IDB*", "method": "Plane-wave PAW DFT at 0 K, with no applied field and no zero-point energy, in our DFT code, whose builds are named with the runs below. The main method is r²SCAN+rVV10, on whose forces the structures were relaxed. The periodic cell has 36 sites and two walls, and is 30 Å long. Its first two vectors are the single domain's, and its third was free, under that domain's own stress, so that the energies are enthalpies. The two domains were joined at a plane and relaxed, from 3 starts. The learned potential PET-MAD then relaxed 15 shaken or shifted copies of one wall, and found no other low form that passed our tests. The step is a climbing elastic band of 7 images, on which one wall moves by 3.38 Å to its next like place, everywhere at once. PET-MAD relaxed 4 starting paths, and DFT 1 of them, with steps that the potential proposed. All that was done again in r²SCAN and PBEsol, each from its own relaxed crystal. The values in LDA and HSE06 are single points on the main method's structures, stretched to each one's own lattice, which tend to agree better than separate relaxations would. Our DFT code's energies are on a 3×5×1 k-mesh through Γ, where the relaxations had it shifted, at a cutoff of 330 eV (300 in HSE06). Its search for lower electronic states was on for each of those points, which were closed shells, without spin. A real wall moves far more easily, by small nuclei and with the help of heat.", "numerical_checks": "In a few early wurtzites and PbTiO₃, VASP's wall energies and barriers on the same structures lay within 3% of these. In 19 walls a search three times as wide changed no energy by over 0.1%, and lowered no barrier by over 3.4 mJ/m² (7%). In short cells of 17 wurtzites and PbTiO₃ the RPA's wall energies lay 3 to 14% over r²SCAN's, and its barriers within 9%. In AgI, CuI and CuBr its energies were 25 to 290% higher, and its barriers up to 41%. In nine fluorites its energies lay within 3%, but for the Pbca wall's, which were about 10 mJ/m² (35 to 71%) lower, and its barriers were up to 54% higher. In longer cells GaN's values moved by under 1%, and the energy and barrier of PbTiO₃'s 90° wall by 1.5 and 11%.", "series": ["The 180° wall on (10-10), the zigzag inversion boundary IDB*, in bulk MgS that is strained across its polar axis, changing the biaxial strain"], "lab_check": "No measured barrier or binding energy was found, nor any directly measured wall energy, so those are unchecked. The main method met five of six marks on walls' structure and gap, which were set beforehand. At GaN's (10-10) wall one domain's Ga layers lie 7.5 pm along c from the other's N layers, against a measured 8 ± 1 (7% less), and the wall expands by 4.7 pm, against 0 ± 4, which is the miss (1.7% of the planes' spacing; Labat et al., doi:10.1021/acsnano.5b03857). That plane is lower than (11-20), as is seen. The gap there is unchanged within 0.4%, where luminescence suggests a fall of 0.55% (arXiv:1607.04036). That met its mark only barely, so small changes of a gap shouldn't be trusted. In GaN with 31% Sc, the steps between facing columns are 2% larger for the metals, and 15% smaller for N, than those imaged in a film that its authors modelled at that share (arXiv:2312.08645).", "wall_energy_mJ_per_m2": {"r²SCAN+rVV10": 115.1, "r²SCAN": 104.7, "PBEsol": 101.5, "LDA": 113.2, "HSE06": 96.1}, "barrier_to_one_step_mJ_per_m2": {"r²SCAN+rVV10": 271.5, "r²SCAN": 267.2, "PBEsol": 250.9, "LDA": 266.2, "HSE06": 260.6}, "agreement": "The methods agree on the sign of the wall's energy, and span 17% of the largest value. The methods agree on the sign of the barrier, and span 8% of the largest value.", "frame": "The wall lies in the xy plane, with the domain A above it and B below, and a step moves it upwards, so that B grows. From the non-polar parent, A's cations are shifted against its anions towards +x, and B's towards −x, and at a 90° wall both towards +z as well. A row is a line of atoms along x.", "in_r²SCAN+rVV10": {"single_domain": {"lattice_Å": {"a": 3.898, "c": 6.619}, "tensile_stress_GPa": {"a": -3.2, "c": 0.0}, "change_of_polarisation_as_the_wall_passes_by_Berry_phases_µC_per_cm2": 123.0}, "expansion_across_the_wall_pm": 7, "offset_of_A's_cation_lattice_from_B's_along_x_and_y_pm": [115, 0], "rows_across_the_wall": {"columns": "element, height above the wall (Å), shift along x (Å) from the middle of its three anions in the basal plane and the two along c", "rows": ["Mg -5.6 -0.870", "Mg -4.5 -0.877", "Mg -2.3 -0.868", "Mg -1.1 -0.756", "Mg 1.1 0.756", "Mg 2.3 0.868", "Mg 4.5 0.878", "Mg 5.6 0.869", "Mg 7.9 0.872"]}, "bonds_and_charges": {"about": "An ion's neighbours are the counter-ions within 1.27 times the mean of its three shortest bonds.", "in_a_domain": {"Mg": {"ions_by_number_of_neighbours": {"4": 2}, "shortest_mean_longest_bond_Å": [2.413, 2.419, 2.438], "least_and_most_Bader_charge": [1.68, 1.68]}, "S": {"least_and_most_Bader_charge": [-1.68, -1.68]}}, "within_2.9_Å_of_the_wall": {"Mg": {"ions_by_number_of_neighbours": {"4": 4}, "shortest_mean_longest_bond_Å": [2.393, 2.412, 2.452], "least_and_most_Bader_charge": [1.68, 1.68]}, "S": {"least_and_most_Bader_charge": [-1.68, -1.68]}}, "the_same_at_the_top_of_the_step": {"Mg": {"ions_by_number_of_neighbours": {"3": 1, "4": 2}, "shortest_mean_longest_bond_Å": [2.356, 2.395, 2.485], "least_and_most_Bader_charge": [1.68, 1.68]}, "S": {"least_and_most_Bader_charge": [-1.68, -1.67]}}}, "step": {"wall's_area_in_the_cell_Å2": 25.8, "images'_energies_meV": [0, 212, 437, 353, 243, 353, 437, 211, 0], "share_of_the_step's_dipole_by_formal_charges": [0.0, 0.12, 0.28, 0.4, 0.5, 0.6, 0.72, 0.88, 1.0], "furthest_move": "Mg, by 1.12 Å", "order": "The cell's 2 moving rows go one after another.", "field_that_would_tilt_every_image_below_the_start_to_first_order_MV_per_cm": 27.0}}, "in_r²SCAN": {"lattice_Å": {"a": 3.907, "c": 6.633}, "tensile_stress_GPa": {"a": -3.2, "c": 0.0}, "change_of_polarisation_as_the_wall_passes_by_Berry_phases_µC_per_cm2": 122.1}, "in_PBEsol": {"lattice_Å": {"a": 3.905, "c": 6.619}, "tensile_stress_GPa": {"a": -2.9, "c": 0.0}, "change_of_polarisation_as_the_wall_passes_by_Berry_phases_µC_per_cm2": 122.0}, "band_edges": {"about": "On the k-mesh, with the potentials lined up in the middles of the domains.", "r²SCAN+rVV10": {"gap_of_a_single_domain_eV": 4.215, "gap_of_the_cell_with_walls_eV": 4.256, "shifts_of_its_valence_and_conduction_edges_eV": [-0.01, 0.03]}, "HSE06": {"gap_of_a_single_domain_eV": 4.634, "gap_of_the_cell_with_walls_eV": 4.681, "shifts_of_its_valence_and_conduction_edges_eV": [-0.01, 0.03]}}, "structure_in_r²SCAN+rVV10": {"about": "The atoms within 5.5 Å of the plane where the domains were joined, in Å.", "cell": [[6.619, 0.0, 0.0], [0.0, 3.898, 0.0], [0.0, 1.949, 30.523]], "atoms": ["Mg 2.633 0.000 -4.544", "S 0.196 0.000 -4.517", "Mg -0.670 0.000 -2.257", "S 3.524 0.000 -2.297", "Mg 2.637 1.949 -1.216", "S 0.185 1.949 -1.162", "Mg 0.472 1.949 1.231", "S 2.924 1.949 1.177", "Mg 3.778 3.898 2.273", "S -0.415 3.898 2.311", "Mg 0.477 3.898 4.557", "S 2.913 3.898 4.533"]}, "run_times": ["r²SCAN+rVV10 relaxation of the unit cell in our DFT code, with starts or steps proposed by the learned potential PET-MAD, and its Berry phases, 2 runs (4 atoms): 19 to 68 s each on 8 vCPUs (AMD EPYC, Intel Xeon).", "r²SCAN+rVV10 relaxations and elastic bands of a clean wall in our DFT code, with starts or steps proposed by the learned potential PET-MAD (36 atoms): 274 s on 16 vCPUs (AMD EPYC 9755).", "r²SCAN+rVV10 single points in our DFT code, with a search for lower electronic states (36 atoms): 24 s on 16 vCPUs (Intel Xeon).", "LDA relaxation of the unit cell in our DFT code, with starts or steps proposed by the learned potential PET-MAD, and its Berry phases, 2 runs (4 atoms): 21 to 78 s each on 8 vCPUs (AMD EPYC, Intel Xeon).", "LDA single points in our DFT code, with a search for lower electronic states (36 atoms): 17 s on 16 vCPUs (AMD EPYC 9755).", "HSE06 relaxation of the unit cell in our DFT code, with starts or steps proposed by the learned potential PET-MAD, 2 runs (4 atoms): 16 to 26 s each on 8 vCPUs (AMD EPYC).", "HSE06 single points in our DFT code, with a search for lower electronic states (36 atoms): 158 s on 16 vCPUs (AMD EPYC 9R45).", "r²SCAN relaxation of the unit cell in our DFT code, with starts or steps proposed by the learned potential PET-MAD, and its Berry phases, 2 runs (4 atoms): 30 to 74 s each on 8 vCPUs (AMD EPYC, Intel Xeon).", "r²SCAN relaxations and elastic bands of a clean wall in our DFT code, with starts or steps proposed by the learned potential PET-MAD (36 atoms): 261 s on 16 vCPUs (Intel Xeon 6975P-C).", "r²SCAN single points in our DFT code, with a search for lower electronic states (36 atoms): 19 s on 16 vCPUs (Intel Xeon 6975P-C).", "PBEsol relaxation of the unit cell in our DFT code, with starts or steps proposed by the learned potential PET-MAD, and its Berry phases, 2 runs (4 atoms): 31 to 214 s each on 8 vCPUs (AMD EPYC, Intel Xeon).", "PBEsol relaxations and elastic bands of a clean wall in our DFT code, with starts or steps proposed by the learned potential PET-MAD (36 atoms): 177 s on 16 vCPUs (AMD EPYC).", "PBEsol single points in our DFT code, with a search for lower electronic states (36 atoms): 41 s on 16 vCPUs (Intel Xeon)."]}